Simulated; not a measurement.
{"formula": "K2ZrSi3O9", "space_group": "P6_3/m", "property": "band gap under pressure", "method": {"name": "r²SCAN, from cells of slightly less and more volume with the shape and atoms relaxed, at 0 K", "program": "dft", "known_error": "In our tests of r²SCAN on nine mostly stiff crystals without moments, the gap's dE/d ln V was on average 1.0 eV from the measured one and its dE/dP 7 meV per GPa, though a soft crystal's error per GPa can be many times that."}, "notes": ["The remaining notes are on the crystal's structure and ground state.", "The gap in r²SCAN is typically 20 to 30% too narrow, by our tests."], "values": {"gap_slope_with_pressure_meV_per_GPa": 83.5, "gap_slope_with_log_volume_eV": -5.61, "least_direct_gap_slope_with_log_volume_eV": -4.56, "hydrostatic_bulk_modulus_GPa": 67.3}, "structure": {"cell": {"a": 6.927, "c": 10.242}, "sites": [["K", "4f", "1/3", "2/3", 0.0547], ["Zr", "2b", 0, 0, 0], ["Si", "6h", 0.3859, 0.1241, 0.25], ["O", "6h", 0.4841, 0.3949, 0.25], ["O", "12i", 0.0161, 0.7611, 0.6167]], "relaxed_in": "r²SCAN", "starting_structure": "a measured one from the Crystallography Open Database"}, "ground_state": {"method": "r²SCAN", "program": "dft", "energy_above_hull_meV_per_atom": 0, "band_gap_eV": 5.63, "magnetic_order": "none"}, "notes_on_the_results": {"notes": ["With 2% less and more volume (steps of 0.02 in ln V), and the shape and atoms relaxed, the pressure changes by +1.42 and −1.27 GPa, which is a bulk modulus of 67.3 GPa. Each 1% of volume changes a by 0.41% and c by 0.18%.", "The r²SCAN gap changes by +111 meV when squeezed and by −113 meV when stretched, so dE/d ln V is −5.61 eV and dE/dP is 83.5 meV per GPa.", "The least direct gap changes by +90 meV when squeezed and by −93 meV when stretched, so its dE/d ln V is −4.56 eV and its dE/dP is 67.9 meV per GPa."]}, "run_times": {"this_property": ["r²SCAN relaxation in a fixed cell, 5 runs (30 atoms, 144 k-points): from 14 s (2 steps) to 54 s (5 steps) on 16 vCPUs (AMD EPYC), summing to 2.6 min.", "r²SCAN single point with band energies, 3 runs (30 atoms, 48 k-points, bands at 42 k-points): 11 to 14 s each on 16 vCPUs (AMD EPYC), summing to 37 s.", "Together these used 52 vCPU-minutes."]}}